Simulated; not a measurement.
{"material": "β-Al₁.₅Ga₀.₅O₃/β-Al₀.₇₅Ga₁.₂₅O₃ on β-Al₁.₅Ga₀.₅O₃(001)", "family": "junctions of β-Ga₂O₃'s alloys", "design": {"substrate": "beta-Al1.5Ga0.5O3", "face": "001", "first": "beta-Al1.5Ga0.5O3", "second": "beta-Al0.75Ga1.25O3"}, "junction": "β-Al₁.₅Ga₀.₅O₃/β-Al₀.₇₅Ga₁.₂₅O₃ on β-Al₁.₅Ga₀.₅O₃(001)", "structure": "β-gallia", "substrate": "β-Al₁.₅Ga₀.₅O₃", "face": "(001)", "method": {"program": "dft", "version": "0.2.0 for most permittivities and relaxations of superlattices", "settings": "PAW at 520 eV. Each layer is relaxed in r²SCAN as a strained bulk crystal. Its band edges are those of a dielectric-dependent hybrid, which is PBE0 with its share of exact exchange set once to the inverse of the layer's electronic permittivity in r²SCAN. r²SCAN adds the shifts from a finer k-mesh and from spin–orbit coupling. The potentials at the atoms of an r²SCAN superlattice line up the two layers, whose middles are held while the interfaces relax, and the barriers are the mean of its two interfaces'."}, "check_against_measurements": {"summary": "The barrier for electrons was compared with 10 measured junctions of β-(Al,Ga)₂O₃ on β-Ga₂O₃ (Bhuiyan et al., 2020, 2021 and 2023; Wakabayashi et al., 2018), each a valence offset from photoemission plus measured gaps, with up to 52% Al, which was rounded to eighths. Its mean error was 0.07 eV in a value and 0.12 eV in a change between two junctions, but nine of the ten come from one laboratory and are uncertain by 0.15 to 0.2 eV, and four are on (100), which isn't offered here since its calculated value depends by up to 0.2 eV on where the alloy's cell is cut. The barrier for holes, on which the type of alignment rests, failed its check, and the face's effect, alloys with In or more Al, other substrates and the gaps are unchecked.", "properties": {"barrier for electrons": {"bar": "met", "least_change_taken_as_resolved": "0.2 eV"}}, "failed": {"barrier for holes": "an error in a change of 0.133 eV, against a bar of 0.06 and 0.125 for predicting no change"}}, "warnings": "An alloy is one small ordered cell, the interfaces are undoped, and the atoms don't vibrate. Whether a layer could be grown, or would relax its strain, separate or take another structure, is untested.", "definitions": "The barrier for electrons is the second layer's conduction edge less the first's, and that for holes is the first's valence edge less the second's. Of the four methods, the last is the result, and the only one that the check against measurements speaks of. The substrate only sets the lattice in the plane. Strain is positive under tension, against a lattice that in an alloy is interpolated linearly between calculated ones.", "barriers_from_the_first_layer_into_the_second_eV": {"r²SCAN": {"electrons": -0.681, "holes": 0.033}, "HSE06": {"electrons": -0.642, "holes": 0.005}, "dielectric-dependent hybrid": {"electrons": -0.744, "holes": -0.19}, "that hybrid with spin–orbit coupling": {"electrons": -0.744, "holes": -0.189}}, "calculated_alignment": "straddling (type I)", "layers": [{"material": "β-Al₁.₅Ga₀.₅O₃", "is_an_ordered_model_of_an_alloy": true, "strains_along_the_cell_vectors_in_the_plane_percent": [0.0, 0.0], "principal_strains_in_the_plane_percent": [0.0, 0.0], "strain_along_the_growth_percent": -0.12, "mean_bonds_A": {"Al–O": 1.928, "Al–O in tetrahedra": 1.771, "Ga–O in tetrahedra": 1.837}, "electronic_permittivity_r2scan": 3.16, "share_of_exact_exchange": 0.317, "orbitals_of_the_edges_r2scan": {"valence": {"O 2p": 0.98, "Al 3p": 0.01}, "conduction": {"O 2s": 0.3, "O 2p": 0.085, "Al 3s": 0.257, "Al 3p": 0.016, "Ga 4s": 0.339}}, "gap_eV": {"r²SCAN": 4.451, "HSE06": 5.584, "dielectric-dependent hybrid": 7.041, "that hybrid with spin–orbit coupling": 7.041}, "structure_before_relaxing_A": {"symbols": ["O", "O", "O", "O", "O", "O", "O", "O", "O", "O", "O", "O", "Al", "Al", "Al", "Al", "Al", "Ga", "Al", "Ga"], "cell": [[11.919, 0.0, 0.0], [0.0, 2.942, 0.0], [-1.369916, 0.0, 5.498929]], "positions": [[1.815944, 0.0, 0.604882], [7.775444, 1.471, 0.604882], [5.559756, 0.0, 1.413225], [11.519256, 1.471, 1.413225], [9.25836, 0.0, 2.403032], [3.29886, 1.471, 2.403032], [1.290724, 0.0, 3.095897], [7.250224, 1.471, 3.095897], [4.989329, 0.0, 4.085704], [-0.970171, 1.471, 4.085704], [8.73314, 0.0, 4.894047], [2.77364, 1.471, 4.894047], [7.436386, 0.0, 1.726664], [1.476886, 1.471, 1.726664], [3.112698, 0.0, 3.772265], [9.072198, 1.471, 3.772265], [10.565457, 0.0, 1.12728], [4.605957, 1.471, 1.12728], [-0.016373, 0.0, 4.371649], [5.943127, 1.471, 4.371649]]}, "structure_after_relaxing_A": {"symbols": ["O", "O", "O", "O", "O", "O", "O", "O", "O", "O", "O", "O", "Al", "Al", "Al", "Al", "Al", "Ga", "Al", "Ga"], "cell": [[11.919, 0.0, 0.0], [0.0, 2.942, 0.0], [-1.387633, 0.0, 5.492395]], "positions": [[1.727608, -0.0, 0.600031], [7.792069, 1.471, 0.639544], [5.633842, 0.0, 1.432929], [11.488919, 1.471, 1.406764], [9.287305, 0.0, 2.391076], [3.22458, 1.471, 2.393696], [1.244062, -0.0, 3.101319], [7.306787, 1.471, 3.098699], [4.897525, -0.0, 4.059466], [-0.957552, 1.471, 4.085631], [8.803759, 0.0, 4.892364], [2.739298, 1.471, 4.852851], [7.465743, 0.0, 1.759684], [1.407232, 1.471, 1.727306], [3.065624, -0.0, 3.732711], [9.124135, 1.471, 3.765089], [10.564383, -0.0, 1.12047], [4.591898, 1.471, 1.123954], [-0.033016, 0.0, 4.371924], [5.939469, 1.471, 4.368441]]}}, {"material": "β-Al₀.₇₅Ga₁.₂₅O₃", "is_an_ordered_model_of_an_alloy": true, "strains_along_the_cell_vectors_in_the_plane_percent": [-1.38, -1.64], "principal_strains_in_the_plane_percent": [-1.64, -1.38], "strain_along_the_growth_percent": 0.79, "mean_bonds_A": {"Al–O": 1.921, "Ga–O": 1.974, "Ga–O in tetrahedra": 1.836}, "electronic_permittivity_r2scan": 3.44, "share_of_exact_exchange": 0.291, "orbitals_of_the_edges_r2scan": {"valence": {"O 2p": 0.986, "Ga 3d": 0.005}, "conduction": {"O 2s": 0.31, "O 2p": 0.055, "Al 3s": 0.124, "Ga 4s": 0.492, "Ga 4p": 0.017}}, "gap_eV": {"r²SCAN": 3.804, "HSE06": 4.947, "dielectric-dependent hybrid": 6.107, "that hybrid with spin–orbit coupling": 6.108}, "structure_before_relaxing_A": {"symbols": ["O", "O", "O", "O", "O", "O", "O", "O", "O", "O", "O", "O", "Al", "Al", "Al", "Ga", "Ga", "Ga", "Ga", "Ga"], "cell": [[11.919, 0.0, 0.0], [0.0, 2.942, 0.0], [-1.391071, 0.0, 5.621056]], "positions": [[1.813617, 0.0, 0.618316], [7.773117, 1.471, 0.618316], [5.554319, 0.0, 1.444611], [11.513819, 1.471, 1.444611], [9.249115, 0.0, 2.456401], [3.289615, 1.471, 2.456401], [1.278814, 0.0, 3.164654], [7.238314, 1.471, 3.164654], [4.97361, 0.0, 4.176445], [-0.98589, 1.471, 4.176445], [8.714312, 0.0, 5.00274], [2.754812, 1.471, 5.00274], [7.429744, 0.0, 1.765012], [1.470244, 1.471, 1.765012], [3.098186, 0.0, 3.856044], [9.057686, 1.471, 3.856044], [10.561121, 0.0, 1.152316], [4.601621, 1.471, 1.152316], [-0.033191, 0.0, 4.468739], [5.926309, 1.471, 4.468739]]}, "structure_after_relaxing_A": {"symbols": ["O", "O", "O", "O", "O", "O", "O", "O", "O", "O", "O", "O", "Al", "Al", "Al", "Ga", "Ga", "Ga", "Ga", "Ga"], "cell": [[11.919, 0.0, 0.0], [0.0, 2.942, 0.0], [-1.398097, 0.0, 5.614203]], "positions": [[1.84896, 0.0, 0.688215], [7.744963, 1.471, 0.652236], [5.57759, -0.0, 1.421366], [11.587659, 1.471, 1.452122], [9.211155, -0.0, 2.426894], [3.274331, 1.471, 2.476495], [1.312695, -0.0, 3.139138], [7.198943, 1.471, 3.105931], [4.905, -0.0, 4.169832], [-0.973305, 1.471, 4.195187], [8.654789, -0.0, 5.003657], [2.722943, 1.471, 4.937105], [7.389896, -0.0, 1.768276], [1.480304, 1.471, 1.808268], [3.108288, -0.0, 3.813727], [9.065733, 1.471, 3.828899], [10.553917, -0.0, 1.146717], [4.548493, 1.471, 1.107903], [0.056968, 0.0, 4.516983], [5.939713, 1.471, 4.483085]]}}], "superlattice": {"thicknesses_A": {"β-Al₀.₇₅Ga₁.₂₅O₃": 14.0, "β-Al₁.₅Ga₀.₅O₃": 13.7}, "atoms_held": [1, 4, 7, 10, 13, 16, 19, 21, 23, 25, 26, 28, 31, 34, 37, 39, 41, 44, 46, 48, 51, 53, 54, 56, 58, 60, 63, 66, 69, 72, 75, 78, 80, 82, 85, 88, 91, 93, 95, 98], "structure_before_relaxing_A": {"symbols": ["O", "O", "O", "O", "O", "O", "O", "O", "O", "O", "O", "O", "O", "O", "O", "O", "O", "O", "O", "O", "O", "O", "O", "O", "O", "O", "O", "O", "O", "O", "Al", "Al", "Al", "Al", "Al", "Al", "Al", "Al", "Ga", "Ga", "Ga", "Ga", "Ga", "Ga", "Ga", "Ga", "Ga", "Ga", "Ga", "Ga", "O", "O", "O", "O", "O", "O", "O", "O", "O", "O", "O", "O", "O", "O", "O", "O", "O", "O", "O", "O", "O", "O", "O", "O", "O", "O", "O", "O", "O", "O", "Al", "Al", "Al", "Al", "Al", "Al", "Al", "Al", "Al", "Al", "Al", "Al", "Ga", "Ga", "Al", "Al", "Al", "Ga", "Ga", "Ga"], "cell": [[11.919, 0.0, 0.0], [0.0, 2.942, 0.0], [4.954675, 0.0, 27.766495]], "positions": [[1.84896, 0.0, 0.688215], [12.369863, 0.0, 6.302418], [10.971766, 0.0, 11.916621], [7.744963, 1.471, 0.652236], [6.346866, 1.471, 6.266439], [4.948769, 1.471, 11.880642], [5.57759, 0.0, 1.421366], [4.179493, 0.0, 7.035569], [2.781396, 0.0, 12.649772], [11.587659, 1.471, 1.452122], [10.189562, 1.471, 7.066325], [8.791465, 1.471, 12.680528], [9.211155, 0.0, 2.426894], [7.813058, 0.0, 8.041097], [6.414961, 0.0, 13.6553], [3.274331, 1.471, 2.476495], [1.876234, 1.471, 8.090698], [12.397137, 1.471, 13.704901], [1.312695, 0.0, 3.139138], [11.833598, 0.0, 8.753341], [7.198943, 1.471, 3.105931], [5.800846, 1.471, 8.720134], [4.905, 0.0, 4.169832], [3.506903, 0.0, 9.784035], [10.945695, 1.471, 4.195187], [9.547598, 1.471, 9.80939], [8.654789, 0.0, 5.003657], [7.256692, 0.0, 10.61786], [2.722943, 1.471, 4.937105], [13.243846, 1.471, 10.551308], [7.389896, 0.0, 1.768276], [5.991799, 0.0, 7.382479], [4.593702, 0.0, 12.996682], [1.480304, 1.471, 1.808268], [12.001207, 1.471, 7.422471], [10.60311, 1.471, 13.036674], [3.108288, 0.0, 3.813727], [1.710191, 0.0, 9.42793], [9.065733, 1.471, 3.828899], [7.667636, 1.471, 9.443102], [10.553917, 0.0, 1.146717], [9.15582, 0.0, 6.76092], [7.757723, 0.0, 12.375123], [4.548493, 1.471, 1.107903], [3.150396, 1.471, 6.722106], [13.671299, 1.471, 12.336309], [11.975968, 0.0, 4.516983], [10.577871, 0.0, 10.131186], [5.939713, 1.471, 4.483085], [4.541616, 1.471, 10.097288], [9.457549, 0.0, 17.381736], [8.069916, 0.0, 22.874131], [3.60301, 1.471, 17.421249], [14.134377, 1.471, 22.913644], [13.363783, 0.0, 18.214634], [11.97615, 0.0, 23.707029], [7.29986, 1.471, 18.188469], [5.912227, 1.471, 23.680864], [5.098246, 0.0, 19.172781], [15.629613, 0.0, 24.665176], [10.954521, 1.471, 19.175401], [9.566888, 1.471, 24.667796], [10.361636, 0.0, 14.390629], [8.974003, 0.0, 19.883024], [7.58637, 0.0, 25.375419], [4.505361, 1.471, 14.388009], [15.036728, 1.471, 19.880404], [13.649095, 1.471, 25.372799], [14.015099, 0.0, 15.348776], [12.627466, 0.0, 20.841171], [11.239833, 0.0, 26.333566], [8.160022, 1.471, 15.374941], [6.772389, 1.471, 20.867336], [5.384756, 1.471, 26.359731], [6.002333, 0.0, 16.181674], [4.6147, 0.0, 21.674069], [15.146067, 0.0, 27.166464], [11.856872, 1.471, 16.142161], [10.469239, 1.471, 21.634556], [9.081606, 1.471, 27.126951], [15.195684, 0.0, 18.541389], [13.808051, 0.0, 24.033784], [9.137173, 1.471, 18.509011], [7.74954, 1.471, 24.001406], [12.183198, 0.0, 15.022021], [10.795565, 0.0, 20.514416], [9.407932, 0.0, 26.006811], [6.322709, 1.471, 15.054399], [4.935076, 1.471, 20.546794], [15.466443, 1.471, 26.039189], [6.375324, 0.0, 17.902175], [4.987691, 0.0, 23.39457], [12.321839, 1.471, 17.905659], [10.934206, 1.471, 23.398054], [9.084558, 0.0, 15.661234], [7.696925, 0.0, 21.153629], [6.309292, 0.0, 26.646024], [3.138043, 1.471, 15.657751], [13.66941, 1.471, 21.150146], [12.281777, 1.471, 26.642541]]}, "structure_after_relaxing_A": {"symbols": ["O", "O", "O", "O", "O", "O", "O", "O", "O", "O", "O", "O", "O", "O", "O", "O", "O", "O", "O", "O", "O", "O", "O", "O", "O", "O", "O", "O", "O", "O", "Al", "Al", "Al", "Al", "Al", "Al", "Al", "Al", "Ga", "Ga", "Ga", "Ga", "Ga", "Ga", "Ga", "Ga", "Ga", "Ga", "Ga", "Ga", "O", "O", "O", "O", "O", "O", "O", "O", "O", "O", "O", "O", "O", "O", "O", "O", "O", "O", "O", "O", "O", "O", "O", "O", "O", "O", "O", "O", "O", "O", "Al", "Al", "Al", "Al", "Al", "Al", "Al", "Al", "Al", "Al", "Al", "Al", "Ga", "Ga", "Al", "Al", "Al", "Ga", "Ga", "Ga"], "cell": [[11.919, 0.0, 0.0], [0.0, 2.942, 0.0], [4.954675, 0.0, 27.766495]], "positions": [[1.782191, 0.0, 0.63152], [12.369863, 0.0, 6.302418], [10.957041, -0.0, 11.91995], [7.767066, 1.471, 0.664072], [6.346866, 1.471, 6.266439], [4.967287, 1.471, 11.889409], [5.5983, -0.0, 1.436181], [4.179493, 0.0, 7.035569], [2.801967, -0.0, 12.670347], [11.568355, 1.471, 1.49012], [10.189562, 1.471, 7.066325], [8.779294, 1.471, 12.649791], [9.214017, -0.0, 2.431586], [7.813058, 0.0, 8.041097], [6.438946, -0.0, 13.697512], [3.261559, 1.471, 2.459885], [1.876234, 1.471, 8.090698], [12.373932, 1.471, 13.690572], [1.311756, 0.0, 3.133323], [11.833598, 0.0, 8.753341], [7.204185, 1.471, 3.113731], [5.800846, 1.471, 8.720134], [4.900319, 0.0, 4.16271], [3.506903, 0.0, 9.784035], [10.943545, 1.471, 4.213277], [9.547598, 1.471, 9.80939], [8.654789, 0.0, 5.003657], [7.243109, -0.0, 10.613594], [2.722943, 1.471, 4.937105], [13.251632, 1.471, 10.55963], [7.405235, -0.0, 1.785325], [5.991799, 0.0, 7.382479], [4.628485, 0.0, 13.012792], [1.467153, 1.471, 1.777462], [12.001207, 1.471, 7.422471], [10.58033, 1.471, 13.032849], [3.095282, -0.0, 3.810267], [1.710191, 0.0, 9.42793], [9.07356, 1.471, 3.833783], [7.667636, 1.471, 9.443102], [10.553582, 0.0, 1.143849], [9.15582, 0.0, 6.76092], [7.739845, -0.0, 12.370696], [4.568655, 1.471, 1.135548], [3.150396, 1.471, 6.722106], [13.681509, 1.471, 12.344364], [11.975968, 0.0, 4.516983], [10.575706, -0.0, 10.132059], [5.939713, 1.471, 4.483085], [4.545225, 1.471, 10.10152], [9.448813, 0.0, 17.372085], [8.069916, 0.0, 22.874131], [3.604833, 1.471, 17.421372], [14.134377, 1.471, 22.913644], [13.363783, 0.0, 18.214634], [11.9742, 0.0, 23.702148], [7.29986, 1.471, 18.188469], [5.909472, 1.471, 23.688274], [5.098246, 0.0, 19.172781], [15.633141, 0.0, 24.663722], [10.954521, 1.471, 19.175401], [9.568087, 1.471, 24.670512], [10.380263, 0.0, 14.391875], [8.974003, 0.0, 19.883024], [7.584864, -0.0, 25.382299], [4.481138, 1.471, 14.363527], [15.036728, 1.471, 19.880404], [13.645075, 1.471, 25.366499], [14.025389, 0.0, 15.351551], [12.627466, 0.0, 20.841171], [11.246511, 0.0, 26.33624], [8.152816, 1.471, 15.344823], [6.772389, 1.471, 20.867336], [5.390279, 1.471, 26.397698], [5.989594, -0.0, 16.182197], [4.6147, 0.0, 21.674069], [15.12148, 0.0, 27.127072], [11.867224, 1.471, 16.142438], [10.469239, 1.471, 21.634556], [9.079096, 1.471, 27.129906], [15.195684, 0.0, 18.541389], [13.80036, -0.0, 24.035181], [9.137173, 1.471, 18.509011], [7.749704, 1.471, 24.008693], [12.205714, 0.0, 15.026041], [10.795565, 0.0, 20.514416], [9.412811, -0.0, 26.013166], [6.299803, 1.471, 15.050002], [4.935076, 1.471, 20.546794], [15.474165, 1.471, 26.020368], [6.373807, -0.0, 17.902585], [4.987691, 0.0, 23.39457], [12.323402, 1.471, 17.906525], [10.934206, 1.471, 23.398054], [9.08117, 0.0, 15.646653], [7.696925, 0.0, 21.153629], [6.327759, -0.0, 26.679765], [3.140894, 1.471, 15.65623], [13.66941, 1.471, 21.150146], [12.288465, 1.471, 26.657788]]}}, "run_times": ["r²SCAN relaxation of a strained layer in the DFT code, 2 runs (20 atoms): 24 to 25 s each on 16 vCPUs (AMD EPYC, Intel Xeon).", "r²SCAN bands and permittivity of a strained layer in the DFT code, 2 runs (20 atoms): 117 to 158 s each on 16 vCPUs (AMD EPYC).", "r²SCAN, HSE06, dielectric-dependent hybrid and spin–orbit levels of a strained layer in the DFT code, 2 runs (20 atoms): 73 to 172 s each on 16 vCPUs (AMD EPYC).", "r²SCAN relaxation of the superlattice (100 atoms): 60 s on 16 vCPUs (AMD EPYC)."]}